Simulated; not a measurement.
{"formula": "Rb2SrNp2O7", "space_group": "I4/mmm", "property": "altermagnetism and spin splitting", "method": {"name": "r²SCAN+U (U = 1 eV on Np)", "program": "dft", "known_error": "Its classing of a given order agreed with a second analysis for all 137 antiferromagnets in our tests, and r²SCAN overstated the largest splitting by 40% in the one metal that we set against photoemission (Yang et al., arXiv:2405.12575)."}, "notes": ["These values belong to the calculated collinear order, which may well not be the real one, and another order would have others.", "In the calculated order, spins are opposed in all of the Np–Np pairs at 4.22 Å and in none at 4.36 Å. The real crystal's pattern can be another.", "The remaining notes are on the crystal's structure and ground state.", "The moments on neptunium are the spins alone, without the orbital moment, which opposes the spin and is usually as large or larger. The real moments on neptunium, and their order, may be quite different, or they may vanish.", "With spin–orbit coupling a gap in r²SCAN+U is usually too narrow, so it needn't be nearer the real one than the gap without.", "r²SCAN+U can choose the wrong magnetic order, or give one to a crystal that really has none."], "caution": "Some of these results are doubtful; see the notes after them.", "values": {"is_altermagnet": true, "largest_spin_moment_within_a_sphere_μB": 1.74, "wave_type": "d", "mean_splitting_in_the_top_1_eV_of_filled_states_eV": 0.024, "mean_splitting_in_the_bottom_1_eV_of_empty_states_eV": 0.024, "largest_splitting_in_those_filled_states_eV": 0.088, "is_clearly_below_other_sorts_of_order": false, "best_other_order_less_best_altermagnet_meV_per_magnetic_atom": 0.0}, "structure": {"cell": {"a": 4.358, "c": 22.373}, "sites": [["Rb", "4e", 0, 0, 0.1904], ["Sr", "2a", 0, 0, 0], ["Np", "4e", 0, 0, 0.4057], ["O", "2b", 0, 0, 0.5], ["O", "4e", 0, 0, 0.3178], ["O", "8g", 0, 0.5, 0.0826]], "relaxed_in": "r²SCAN+U (U = 1 eV on Np)", "starting_structure": "a calculated one from the Alexandria database"}, "ground_state": {"method": "r²SCAN+U", "program": "dft", "energy_above_hull_meV_per_atom": 41, "magnetic_order": "antiferromagnetic"}, "notes_on_the_results": {"notes": ["It is an altermagnet, of d-wave type. No translation or inversion takes one spin's atoms to the other's, but a twofold rotation does. So the two spins' bands are split, with a sign that changes across two surfaces through Γ. Of the orders that were searched, the best that isn't an altermagnet lies within 0.5 meV per Np of it, which is too close to rank. That compares the best order of each sort on the structure and k-points of the search's rougher runs, and so leaves out what each gains by relaxing. The two oppose about the same shares of the near pairs of spins, so a list of orders by those shares may show them as one. An order that alternates from cell to cell is no altermagnet. For each of the 5 distinct ways to double the cell, the one that is most like this order was also run, with no atom moved from this order's own relaxed structure. The lowest of those, which alternates across the (001) planes, lies within 0.5 meV per Np of it, which is too close to rank. The energy that is given for the best other order counts the lowest of the doubled cells too.", "The splittings leave out spin–orbit coupling, and are between each band and the same band of the other spin at its k-point. A mean splitting is over a mesh of 1,009 k-points that is skewed to keep off the planes where symmetry allows no splitting. The largest splitting found in the top 1 eV of the filled states is 0.088 eV, between −0.55 and −0.46 eV from the valence top, at a point near k = (0.28, 0.27, 0.77). Bands are paired in order of energy, which understates a splitting where they cross. Here k is in the reciprocal axes of the conventional cell.", "The remaining notes are on the crystal's structure and ground state.", "An order of the f orbitals strains the crystal by up to 0.3% and shifts atoms by up to 0.05 Å, which is averaged out in the structure that is given."]}, "run_times": {"this_property": ["r²SCAN+U single point with band energies (12 atoms, 200 k-points, bands at 504 k-points, spin-polarised): 4.5 min on 16 vCPUs (Intel Xeon).", "r²SCAN+U single point, 6 runs (spin-polarised): from 86 s to 4.8 min (both of those: 24 atoms, 80 k-points) on 16 vCPUs (Intel Xeon), summing to 15 min.", "Together these used 5.2 vCPU-hours."]}}